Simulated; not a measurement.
{"formula": "Ag3FeO4", "space_group": "I-42m", "property": "magnetic moments under pressure", "method": {"name": "r²SCAN+U (U = 2.5 eV on Fe), from cells of slightly less and more volume with the shape and atoms relaxed, at 0 K", "program": "dft", "known_error": "In our tests of r²SCAN on three strongly magnetic metals, the net moment's fall with pressure was within 12% of the measured one in two of them, but three times too small in YFe₂, and in 29 crystals whose d ln m/d ln V was 1 or more, another meta-GGA found no magnetic order in half, and typically differed by a factor of two in the rest."}, "notes": ["The remaining notes are on the crystal's structure and ground state.", "r²SCAN+U can choose the wrong magnetic order, or give one to a crystal that really has none."], "caution": "Some of these results are doubtful; see the notes after them.", "values": {"log_moment_slope_with_log_volume": 0.4, "hydrostatic_bulk_modulus_GPa": 102}, "structure": {"cell": {"a": 4.959, "c": 9.555}, "sites": [["Ag", "2a", 0, 0, 0], ["Ag", "4d", 0, 0.5, 0.25], ["Fe", "2b", 0, 0, 0.5], ["O", "8i", 0.2171, 0.2171, 0.3943]], "relaxed_in": "r²SCAN+U (U = 2.5 eV on Fe)", "starting_structure": "a calculated one from the Alexandria database"}, "ground_state": {"method": "r²SCAN+U", "program": "dft", "energy_above_hull_meV_per_atom": 211, "magnetic_order": "ferromagnetic"}, "notes_on_the_results": {"notes": ["With 2% less and more volume (steps of 0.02 in ln V), and the shape and atoms relaxed, in the same magnetic order, the pressure changes by +2.11 and −1.96 GPa, which is a bulk modulus of 102 GPa. Each 1% of volume changes a by 0.13% and c by 0.74%.", "The integral of the spin density's size, which is 0.64 μB per atom, changes by −0.85% when squeezed and by +0.75% when stretched, so d ln m/d ln V is 0.40. The net moment doesn't change.", "Its elastic constants didn't settle whether the structure is mechanically stable, and these results are for it with its symmetry kept.", "The remaining notes are on the crystal's structure and ground state.", "The Fe ions lie on a symmetry axis and, by a rough count from the net moment, may have their d level partly filled. Uniform strains that split it led to no clearly lower state, but no run started from a Jahn–Teller distortion that alternates from ion to ion. So r²SCAN+U could have missed a gap that needs such a distortion, or an order of the orbitals or charges.", "The crystal comes out as a metal with its U, which suits insulators: a U favours moments, and an order of charges or orbitals that would open a gap can be missed."]}, "run_times": {"this_property": ["r²SCAN+U relaxation in a fixed cell, 7 runs (8 atoms, 800 k-points, spin-polarised): from 17 s to 89 s (both of those: 3 steps) on 16 vCPUs, summing to 3.8 min."]}}